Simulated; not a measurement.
{"formula": "Ba2PdAuAl6", "space_group": "R-3m", "property": "optical response and colour of a metal", "method": {"name": "r²SCAN", "program": "dft", "known_error": "In our tests on 21 metals, its reflectance near 633 nm missed the measured one by 4 percentage points in the median, but by 19 to 28 in copper, TiN and AuAl₂, and in an earlier test by 38 in VN."}, "notes": ["The spectrum is that of independent particles, without local fields or spin–orbit coupling. The free electrons' damping isn't calculated, but taken as 0.1 eV. The transitions between bands are smeared by 0.1 eV, and their lifetimes, which would smooth peaks and dips, are left out.", "A reflectance is a flat surface's at normal incidence, and the colour is that of its mirror reflection in daylight. They and ε are means over polarisations. The film is free-standing and has that mean ε, and the sunlight is AM1.5G. The sphere is far smaller than the wavelength, and a value for a range is a mean over photon energy. The dip is the lowest clear local minimum from 390 to 750 nm, and its place is only rough.", "The lowest plasmon is taken as the first energy at which ε₁ rises through zero with an ε₂ under 2, or under 5 if that zero is sharp. The strongest peak of energy loss can lie far higher. Over 8 eV ε₁ often grazes zero, so the plasmon can be many eV wide, and another zero could have counted. Its energy hasn't been tested against measurement."], "values": {"unscreened_plasma_energy_of_free_electrons_eV": 3.13, "polarisation_of_plasmon_and_onset": "none, as they are those of the mean ε", "lowest_plasmon_eV": 11.52, "interband_onset_eV": null, "reflectance_percent": {"450 nm": 55, "550 nm": 55, "633 nm": 56, "650 nm": 55}, "permittivity_at_633_nm": {"ε1": 3.2, "ε2": 25}, "dip_in_reflectance": {"wavelength_nm": 480, "reflectance_percent": 53}, "interband_ε2": {"0.5 eV": 21, "0.75 eV": 22, "1 eV": 26, "1.25 eV": 31, "1.5 eV": 32, "2 eV": 25, "3 eV": 17, "5 eV": 4.0}, "colour_CIELAB": {"L*": 79, "a*": 2, "b*": 0, "C*": 2}, "sunlight_absorbed_by_an_opaque_piece_percent": 44, "daylight_through_a_10_nm_film_percent": 20, "width_of_hyperbolic_range_eV": 0.0, "absorption_of_a_small_sphere_in_water_um2_per_um3": {"400 to 700 nm": 13, "700 to 1350 nm": 4.1}, "mean_interband_ε2_from_800_to_2500_nm": 27}, "structure": {"cell": {"a": 6.654, "c": 18.16}, "sites": [["Ba", "6c", 0, 0, 0.202], ["Pd", "3a", 0, 0, 0], ["Au", "3b", 0, 0, 0.5], ["Al", "18h", 0.1312, 0.8688, 0.6212]], "relaxed_in": "r²SCAN", "starting_structure": "a calculated one from the Alexandria database"}, "ground_state": {"method": "r²SCAN", "program": "dft", "energy_above_hull_meV_per_atom": 40, "magnetic_order": "none"}, "notes_on_the_results": {"notes": ["The mean ε₁ first rises through zero at 0.53 eV, but with an ε₂ of 27 that is too damped to count as a plasmon. The lowest zero that is sharp, or has little loss, is the plasmon at 11.52 eV.", "Up to 8 eV, the mean ε₂ of the transitions between bands has a local peak of 34 at 1.4 eV. It is already over 1 at 0.3 eV, the lowest energy that is looked at, so no onset is given. A clear window, in which it stays under 1 just above the plasmon, is looked for only where the plasmon lies under 5 eV.", "At 633 nm, by axis, ε is 6.2 + 28i across c and −2.7 + 19i along c.", "The absorption of a small sphere of it in water has no strong, clear peak between 0.5 and 5 eV, but rises to 136 μm² per μm³ by 5 eV. The sphere's plasmon needs ε₁ near −3.5 and a small ε₂.", "From 1.52 eV to 2.14 eV, ε₁ is negative for one polarisation and positive for another, and that is the widest of several such stretches. But to count as hyperbolic it has to be larger in size than ε₂ in both, and no such range is 0.05 eV wide. Within that stretch it comes nearest at 1.76 eV, where ε is 7.2 + 24i across c and −4.9 + 23i along c."]}, "run_times": {"this_property": ["r²SCAN single point with independent-particle optics (10 atoms, 320 k-points, 119 bands, k·p interpolation between the k-points): 62 s on 4 vCPUs (AMD EPYC)."]}}